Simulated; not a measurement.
{"formula": "W2MoSe6", "space_group": "P3m1", "property": "surface energy and band edges", "of": {"face": "(0 0 0 1)", "terminations": ["Se, with W at 1.67 Å, Se at 3.33 Å, Se at 6.57 Å, W at 8.24 Å, Se at 9.90 Å and Se at 13.14 Å beneath it as cut", "Se, with Mo at 1.66 Å, Se at 3.32 Å and Se at 6.56 Å beneath it as cut"]}, "method": {"name": "r²SCAN+rVV10 on a slab, with HSE06 for the band edges that are marked so", "program": "dft", "known_error": "In our tests on ten faces, ionisation energies were on average 0.4 eV off in HSE06 and 0.8 in r²SCAN, and up to 1.1 and 1.7 too low (MgO), and seven faces' affinities 0.3 and 0.4 eV off on average, and up to 0.9 and 1.2; the surface energy is untested."}, "notes": ["Layers, chains or molecules can stay where they began, with forces under the limit, so the outer atoms' moves are unsure.", "The cut breaks no bond between nearest neighbours.", "The slab's two sides differ, so its energy and stress are their means, and any pair of numbers is in the order of the terminations.", "The slab is bare and stoichiometric. A learned potential (PET-OMat) chose its cut, and r²SCAN+rVV10 relaxed it from the crystal's own positions, with its middle held. A reconstruction may have been missed.", "The values leave out spin–orbit coupling.", "The remaining notes are on the crystal's structure and ground state.", "The gap in r²SCAN+rVV10 is typically 20 to 30% too narrow, by our tests."], "structure": {"cell": {"a": 3.301, "c": 20.304}, "sites": [["W", "1a", 0, 0, 0], ["W", "1b", "1/3", "2/3", 0.3237], ["Mo", "1a", 0, 0, 0.6469], ["Se", "1a", 0, 0, 0.2417], ["Se", "1a", 0, 0, 0.4057], ["Se", "1b", "1/3", "2/3", 0.082], ["Se", "1b", "1/3", "2/3", 0.5652], ["Se", "1b", "1/3", "2/3", 0.7286], ["Se", "1b", "1/3", "2/3", 0.918]], "relaxed_in": "r²SCAN+rVV10", "starting_structure": "a calculated one from the Alexandria database", "slab": {"atoms": 18, "thickness_A": 40.6, "surface_cell": {"a": 3.3, "b": 3.3, "gamma": 120.0}}}, "values": {"mean_surface_energy_J_per_m2": 0.13, "cleavage_energy_meV_per_A2": 16.1, "ionisation_energy_eV": [5.09, 5.15], "electron_affinity_eV": [3.98, 4.04], "ionisation_energy_hse06_eV": [5.25, 5.3], "electron_affinity_hse06_eV": [3.76, 3.81], "mean_tensile_surface_stress_averaged_over_directions_N_per_m": 0.0, "outer_atoms_move_out_from_slab_middle_A": [{"Se": 0.0}, {"Se": 0.0}]}, "ground_state": {"method": "r²SCAN+rVV10", "program": "dft", "energy_above_hull_meV_per_atom": 11, "magnetic_order": "none"}, "notes_on_the_results": {"notes": ["Another cut of this face gives 0.2 J/m², as the mean of its two sides.", "The remaining notes are on the crystal's structure and ground state.", "The crystal lies 11 meV per atom above another structure of this formula, one from our own calculations in space group Cmcm."]}, "run_times": {"this_property": ["The learned potential PET-OMat, first guess at the structure, which DFT may not use (9 atoms): 11 s on 4 vCPUs (Intel Xeon).", "The learned potential PET-OMat, screening and relaxations of candidate slabs (at most 128 atoms, 15 faces): 3.8 min on 16 vCPUs (AMD EPYC).", "r²SCAN+rVV10 single point, 9 runs: from 6 s (9 atoms, 16 k-points, cell with vacuum) to 14 s (18 atoms, 49 k-points, cell with vacuum) on 4 vCPUs (AMD EPYC), summing to 91 s.", "r²SCAN+rVV10 relaxation in a fixed cell, 2 runs (9 atoms, 25 k-points, cell with vacuum): 8 s (2 steps) and 10 s (3 steps) on 4 vCPUs (AMD EPYC).", "r²SCAN+rVV10 relaxation in a fixed cell, 2 runs (18 atoms, 25 k-points, cell with vacuum, 2 steps): 8 to 9 s each on 16 vCPUs (AMD EPYC).", "r²SCAN+rVV10 single point with band energies, 2 runs (18 atoms, 49 k-points, bands at 19 k-points, cell with vacuum): 24 s each on 16 vCPUs.", "r²SCAN+rVV10 single point with band energies, 2 runs (9 atoms, bands at 1 k-point): 6 s (49 k-points) and 8 s (144 k-points) on 4 vCPUs (AMD EPYC).", "HSE06 single point with band energies (9 atoms, 144 k-points, bands at 3 k-points): 60 s on 16 vCPUs (AMD EPYC).", "HSE06 single point, 2 runs (9 atoms, 16 k-points, cell with vacuum): 11 to 13 s each on 16 vCPUs (AMD EPYC).", "Together these used 1.8 vCPU-hours.", "These runs were for 2 cuts of its faces together."]}}